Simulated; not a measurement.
{"formula": "Pb2LuAl3O8", "space_group": "Pn-3m", "property": "effective masses", "method": {"name": "r²SCAN without spin–orbit coupling or phonons, as the bare bands' conductivity masses, averaged over each edge's carriers at 300 K", "program": "The DFT code and BoltzTraP2 26.3.1", "known_error": "Without spin–orbit coupling, masses in compounds of Tl, Pb, Bi, Po or At can be far off, and in our tests on two lead chalcogenides were about four times the measured ones or more."}, "notes": ["The distance to the next band is the least at one k-point, among the states within 0.1 eV of the edge.", "Spin–orbit coupling on its heavy atoms can change the masses markedly.", "r²SCAN puts lutetium's filled 4f level too high, so it may form the valence top here or mix into it, where a real crystal's doesn't.", "The remaining notes are on the crystal's structure and ground state.", "The gap in r²SCAN is typically 20 to 30% too narrow, by our tests.", "With spin–orbit coupling a gap in r²SCAN is usually too narrow, so it needn't be nearer the real one than the gap without."], "caution": "The crystal's structure or ground state is in some doubt; see the notes after the results.", "values": {"electron_mass_mₑ": 0.74, "electron_density_of_states_mass_mₑ": 1.6, "effective_density_of_conduction_states_at_300_K_per_cm3": 5e+19, "conduction_bottom_at": "R", "distance_to_the_next_conduction_band_eV": 0.0, "hole_mass_mₑ": 3.0, "hole_density_of_states_mass_mₑ": 6.1, "effective_density_of_valence_states_at_300_K_per_cm3": 3.7e+20, "valence_top_at": "Γ", "distance_to_the_next_valence_band_eV": 0.0}, "structure": {"origin_choice": 2, "cell": {"a": 9.404}, "sites": [["Pb", "8e", 0.3845, 0.3845, 0.3845], ["Lu", "4b", 0, 0, 0], ["Al", "12f", 0.5, 0.25, 0.75], ["O", "8e", 0.1363, 0.1363, 0.1363], ["O", "24k", 0.0901, 0.0901, 0.7654]], "relaxed_in": "r²SCAN", "starting_structure": "a measured one from the Crystallography Open Database"}, "ground_state": {"method": "r²SCAN", "program": "dft", "energy_above_hull_meV_per_atom": 54, "magnetic_order": "none"}, "notes_on_the_results": {"notes": ["Three bands meet at the conduction bottom, to within 5 meV.", "Three bands meet at the valence top, to within 5 meV.", "The remaining notes are on the crystal's structure and ground state.", "The ground state's band edges weren't searched for again with spin–orbit coupling, so its gap with that may be too wide."]}, "run_times": {"this_property": ["r²SCAN single point with band energies, 5 runs (56 atoms, 3×3×3 k-mesh): from 13 s (bands at 10 k-points) to 2.5 min (bands at 320 k-points) on 16 vCPUs (AMD EPYC), summing to 6.8 min.", "BoltzTraP2, band interpolation and Boltzmann transport (56 atoms, 11 bands, 175 irreducible k-points): 4 s on 4 vCPUs (AMD EPYC).", "Together these used 1.8 vCPU-hours."]}}